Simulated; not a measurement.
{"formula": "Ag2HPO4", "space_group": "P3_112", "property": "effective masses", "method": {"name": "r²SCAN without spin–orbit coupling or phonons, as the bare bands' conductivity masses, averaged over each edge's carriers at 300 K", "program": "The DFT code and BoltzTraP2 26.3.1", "known_error": "We have no test on bands as narrow as its holes', whose masses depend strongly on the functional, and whose real carriers often hop as small polarons, while in our tests the electrons' masses of 12 semiconductors were 8% off HSE06's."}, "notes": ["A carrier's mass is the harmonic mean over directions.", "The distance to the next band is the least at one k-point, among the states within 0.1 eV of the edge.", "Coordinates of k are in the reciprocal axes of the conventional cell.", "The remaining notes are on the crystal's structure and ground state.", "r²SCAN puts Cu's and Ag's filled d levels too high, so such a compound's gap is typically 0.8 to 1.5 eV too narrow, and can close."], "values": {"electron_mass_mₑ": 0.56, "electron_masses_by_direction_mₑ": {"in the ab plane": 0.58, "along c": 0.53}, "electron_density_of_states_mass_mₑ": 0.55, "effective_density_of_conduction_states_at_300_K_per_cm3": 1e+19, "conduction_bottom_at": "Γ", "distance_to_the_next_conduction_band_eV": 1.77, "hole_mass_mₑ": 8.0, "hole_masses_by_direction_mₑ": {"in the ab plane": 7.9, "along c": 8.2}, "hole_density_of_states_mass_mₑ": 14, "effective_density_of_valence_states_at_300_K_per_cm3": 1.3e+21, "valence_top_at": "near k = (0.67, −0.33, 0.4)", "distance_to_the_next_valence_band_eV": 0.03}, "structure": {"cell": {"a": 6.319, "c": 8.628}, "sites": [["Ag", "3a", 0.0695, 0.9305, "1/3"], ["Ag", "3a", 0.8003, 0.1997, "1/3"], ["H", "3b", 0.352, 0.648, "5/6"], ["P", "3a", 0.4923, 0.5077, "1/3"], ["O", "6c", 0.1778, 0.4687, 0.8819], ["O", "6c", 0.4065, 0.1466, 0.7466]], "relaxed_in": "r²SCAN", "starting_structure": "a measured one from the Crystallography Open Database"}, "ground_state": {"method": "r²SCAN", "program": "dft", "energy_above_hull_meV_per_atom": 4, "magnetic_order": "none"}, "run_times": {"this_property": ["r²SCAN single point with band energies, 5 runs (24 atoms, 48 k-points): from 12 s (bands at 32 k-points) to 62 s (bands at 320 k-points) on 16 vCPUs (AMD EPYC), summing to 2.9 min.", "r²SCAN single point with band energies (24 atoms, 48 k-points, bands at 1 k-point): 17 s on 4 vCPUs (AMD EPYC).", "BoltzTraP2, band interpolation and Boltzmann transport (24 atoms, 6 bands, 232 irreducible k-points): 9 s on 4 vCPUs (AMD EPYC).", "Together these used 48 vCPU-minutes."]}}